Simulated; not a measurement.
{"formula": "Ag2CdGeS4", "space_group": "Pmn2_1", "property": "point defect", "of": {"defect": "In on Cd's site"}, "method": {"name": "HSE06 supercell at one k-point, with the atoms held where r²SCAN left them after a search in PBEsol, and corrected for its size", "program": "VASP 6.6.1, with our DFT code for the band gap and the permittivities, and pydefect 0.10.1 for the correction", "known_error": "Twenty donors' levels were 0.13 eV from measured ones on average, but the eight deeper than 0.1 eV were 0.3 off and the worst 1.2."}, "notes": ["Charges from +1 to −1 were calculated, in a supercell of 48 atoms whose images lie 9.7 Å apart. There, at one mean-value k-point, away from Γ, VASP relaxed nine defect structures with PBEsol, and then, with r²SCAN, the best at each charge that the defect held. A relaxation stops, often at its first step in the second functional, once it is predicted to gain under 4 meV more in the first or 8 meV in the second, and that gain is counted. One that runs out of steps may have up to 50 meV left. The size correction (after Kumagai and Oba) uses a static permittivity of 8.6 to 9.6 by axis.", "A DX centre isn't ruled out, since the search has missed that deep state of charge −1 in other such donors. Only the nearest neighbours are listed, so longer bonds may be left out.", "A shallow level's depth isn't the hybrid's own, since the model takes its mass and permittivity from the study in r²SCAN.", "The remaining notes are on the crystal's structure and ground state.", "r²SCAN puts Cu's and Ag's filled d levels too high, so such a compound's gap is typically 0.6 to 1.1 eV too narrow, and can close."], "caution": "Some of these results are doubtful; see the notes after them.", "structure": {"cell": {"a": 7.79, "b": 7.096, "c": 6.656}, "sites": [["Ag", "4b", 0.242, 0.1725, 0], ["Cd", "2a", 0, 0.3583, 0.4812], ["Ge", "2a", 0, 0.6734, 0.9847], ["S", "2a", 0, 0.3809, 0.8657], ["S", "2a", 0, 0.68, 0.319], ["S", "4b", 0.2317, 0.8308, 0.8778]], "relaxed_in": "r²SCAN", "starting_structure": "a calculated one from the Materials Project"}, "values": {"host_band_gap_eV": 1.76, "stable_charges": [1, 0], "further_charges_may_be_stable": true, "transition_levels": [{"charges": "+1/0", "above_valence_band_eV": 1.73, "below_conduction_band_eV": 0.03, "kind": "shallow donor"}]}, "ground_state": {"method": "r²SCAN", "program": "our DFT code", "energy_above_hull_meV_per_atom": 0, "magnetic_order": "none"}, "notes_on_the_results": {"notes": ["VASP then ran HSE06 on four of the defect's structures and on the perfect cell, with the atoms held. Those are the states that were stable in r²SCAN or might become so, and the hybrid hasn't tested any other charge. The valence-band top is the perfect cell's highest level, moved by r²SCAN's step from its k-point to the true top, and the gap of 1.8 eV is HSE06's by our DFT code.", "As the Fermi level rises through the gap, the defect's charge goes from +1 to 0. (+1/0) is shallow: no deeper state of its electron was found, and a hydrogen-like model with a calculated band mass of 0.18 free-electron masses binds it by roughly 0.029 eV. No negative state was found to be stable in the gap (though the crossing (+1/−1) lies only 0.06 eV inside the conduction band).", "Counting from the valence-band top, the study from r²SCAN's energies, in the same gap, has (+1/0) at 1.65 eV; (0/−1) unsettled at 1.75 eV. That study's energy at a charge of 0 isn't plain r²SCAN's, whose self-interaction tends to spread a carrier. The trapped electron's energy is taken from its orbital, as calculated in the same structure without that carrier. Not all of that study's levels are settled.", "At a charge of +1, it has 4 S at 2.46 to 2.52 Å, where Cd had 4 S at 2.52 to 2.58 Å.", "Another form of this crystal is 3 meV per atom lower, so this one may be unstable to a distortion that this supercell can't hold."]}, "run_times": {"this_property": ["Our DFT code, r²SCAN single point (16 atoms, 36 k-points): 12 s on 4 vCPUs (AMD EPYC).", "Our DFT code, HSE06 single point (16 atoms, 54 k-points): 1.9 min on 16 vCPUs (AMD EPYC).", "Our DFT code, r²SCAN single point with band energies (16 atoms, 54 k-points, bands at 4 k-points): 22 s on 4 vCPUs (AMD EPYC).", "Our DFT code, r²SCAN DFPT Γ-point phonons, permittivity and Born charges with their ground state (16 atoms, 72 k-points, 294-point k-mesh for the density and further k-points of its own for the field's response): 6.5 min on 16 vCPUs (Intel Xeon).", "pydefect, finite-size charge corrections, 16 runs: 2 to 3 s each on 4 vCPUs, summing to 35 s.", "Its runs, timed or not, include those on the perfect crystal, and the semilocal search for the defect's structures."]}}